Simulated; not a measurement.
{"formula": "Sb2Te3", "space_group": "R-3m", "property": "self-trapping of a carrier as a small polaron", "of": {"carrier": "electron"}, "method": {"name": "r²SCAN+rVV10 supercell at one k-point, searched from several distortions in PBEsol, with the carrier's self-interaction avoided by taking its energy from an orbital of the distorted, neutral cell and its forces from a run with a twentieth of it", "program": "VASP 6.6.1, with our DFT code for the permittivities", "known_error": "In 34 cases in oxides and halides, of which only three were free holes, it agreed with measurement on whether a carrier traps itself."}, "notes": ["A starting distortion around a single atom was calculated for Sb, and for no other element.", "The values leave out spin–orbit coupling.", "The remaining notes are on the crystal's structure and ground state.", "The ground state's two gaps alone don't show whether spin–orbit coupling has inverted the bands.", "Without spin–orbit coupling, a narrow gap in r²SCAN+rVV10 of a compound of Sb, Te, Hg or Tl can be too wide as well as too narrow.", "With spin–orbit coupling a gap in r²SCAN+rVV10 is usually too narrow, unless the bands are inverted, so it needn't be nearer the real one than the gap without."], "caution": "The crystal's structure or ground state is in some doubt; see the notes after the results.", "structure": {"cell": {"a": 4.284, "c": 30.999}, "sites": [["Sb", "6c", 0, 0, 0.3971], ["Te", "3a", 0, 0, 0], ["Te", "6c", 0, 0, 0.2148]], "relaxed_in": "r²SCAN+rVV10", "starting_structure": "a measured one from the Crystallography Open Database"}, "values": {"trapping_energy_eV": 0.0}, "ground_state": {"method": "r²SCAN+rVV10", "program": "our DFT code", "energy_above_hull_meV_per_atom": 0, "magnetic_order": "none"}, "notes_on_the_results": {"notes": ["The supercell has 50 atoms, and its images lie 11.3 Å apart. In that cell, at one mean-value k-point, away from Γ, VASP relaxed three starting distortions with PBEsol, in which none bound the electron, and then the likeliest of them with r²SCAN+rVV10. In r²SCAN+rVV10, at that k-point, the undistorted cell's lowest empty orbital is 60% on Sb and 40% on Te, counting only what lies within spheres about the atoms, which would miss much of it if it is s-like.", "No self-trapped electron was found. From the likeliest starting structure it spread too far to count as localised in both functionals, even when the forces that it exerts on the atoms were artificially increased. So the trapping energy is given as 0. A large polaron, wider than the cell, isn't ruled out.", "The remaining notes are on the crystal's structure and ground state.", "Learned potentials relaxed some other structures of this formula and put them higher, and DFT didn't calculate them, so one may still be lower."]}, "run_times": {"this_property": ["Our DFT code, r²SCAN single point, 2 runs (5 atoms): 3 s (64 k-points) and 5 s (338 k-points) on 4 vCPUs (AMD EPYC 9R45).", "Our DFT code, r²SCAN single point with band energies (5 atoms, 169 k-points, bands at 88 k-points): 3 s on 16 vCPUs (Intel Xeon).", "Our DFT code, r²SCAN single point with band energies, 3 runs (5 atoms, 169 k-points): from 4 s (bands at 22 k-points) to 5 s (bands at 23 k-points) on 4 vCPUs, summing to 13 s.", "Our DFT code, r²SCAN DFPT permittivity and Born charges with their ground state (5 atoms, 50 k-points): 73 s on 4 vCPUs (AMD EPYC).", "Our DFT code, r²SCAN DFPT Γ-point phonons with their ground state (5 atoms, 50 k-points): 2.5 min on 4 vCPUs (AMD EPYC)."]}}